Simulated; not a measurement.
{"material": "amorphous Ta₅₈Ge₄₂ oxide", "family": "optical oxide films and glasses", "design": {"base": "Ta", "second": "Ge", "second_percent": 42, "third": null, "third_percent": 0, "fourth": null, "fourth_percent": 0}, "nominal_atomic_percent": {"Ge": 12.77, "O": 69.6, "Ta": 17.63}, "method": "One cell of this glass, which learned potentials quenched from the melt and DFT then relaxed. One cell's values scatter about the glass's. Springs kept the hot anions from pairing. So fast a quench leaves more disorder than a real glass has, and the composition may really crystallise or unmix. VASP then calculated the cells in r²SCAN+rVV10 at one k-point, without spin. A cell counts as relaxed if no force is over 0.15 eV/Å. A learned potential proposes how the ions follow a strain or a field, and directions in which it slides are pinned. That can leave one cell's modulus a fifth too high. The moduli are Voigt's averages, an upper bound. Neighbours are counted within 1.32 times the cation's usual distance to its three nearest anions, and their means are over the cations. The mean bond length averages each kind of bond's median. The formation energy is from the elements' crystals and molecules, whose runs had their own cutoff and k-meshes, with no correction. The electrons' responses are plain r²SCAN's. The spectrum is of independent electrons on a finer mesh, with the empty bands raised by HSE06's shift. Tauc's line is fitted where α is 30,000 to 200,000 per cm, and no gap is given where it ends well below the cells' lowest transitions. The index is at 633 nm, from ε∞ in a finite field, with that spectrum's dispersion.", "check_against_measurements": {"summary": "Against measurements on dense films and bulk glasses of oxides and oxynitrides, this method's mean error, and its root-mean-square error in a change, were: density 1% low and 5% (45 cases); Young's modulus 18% low and 21% (29 cases); index 1% high and 3% (34 cases); dielectric constant κ 3% low and 37% (76 cases); Tauc gap 13% low and 23% (31 cases, and 1 with no value). Over amorphous materials of all sorts, they were 1% high and 2% for 50 bond lengths, and 1% high and 13% for 53 coordination numbers. No formation energy or thermal conductivity was compared.", "properties": {"density": {"bar": "met", "least_change_taken_as_resolved": "12%"}, "Young's modulus": {"bar": "missed, with an error in a change of 21% (23% among films), against a bar of 11% and 64% for predicting no change", "least_change_taken_as_resolved": "26%"}, "refractive index": {"bar": "missed, with an error in a change of 4.1% among films, against a bar of 3.5% and 19% for predicting no change", "least_change_taken_as_resolved": "7%"}, "dielectric constant κ": {"bar": "missed, with an error in a change of 37% (45% among films), against a bar of 15% and 90% for predicting no change", "least_change_taken_as_resolved": "57%"}, "Tauc gap": {"bar": "missed, with an error in a change of 23%, against a bar of 9% and 39% for predicting no change", "least_change_taken_as_resolved": "26%"}, "mean bond length": {"bar": "missed, with an error in a change of 2.7% among films, against a bar of 2% and 22% for predicting no change", "least_change_taken_as_resolved": "4%"}, "mean coordination number": {"bar": "missed, with an error in a change of 13% (15% among films), against a bar of 10% and 69% for predicting no change", "least_change_taken_as_resolved": "17%"}}}, "atoms_in_the_cell": {"Ge": 13, "O": 71, "Ta": 18}, "density_g_per_cm3": 5.993, "youngs_modulus_gpa": 66.01, "mean_coordination": 5.032, "mean_bond_length_angstrom": 1.888, "formation_energy_ev_per_atom": -2.494, "static_dielectric_constant": 12.189, "refractive_index": 1.917, "tauc_gap_ev": 4.933, "bulk_modulus_gpa": 44.282, "shear_modulus_gpa": 26.371, "electronic_dielectric_constant": 3.549, "hse06_gap_between_levels_at_gamma_ev": 4.792, "failures": [], "structure_from_the_learned_potential": {"cubic_cell_side_angstrom": 11.576, "positions_angstrom": {"Ge": [[6.766, 11.091, 4.356], [4.195, 11.573, 8.288], [3.606, 3.918, 7.144], [7.137, 7.213, 1.444], [5.23, 9.695, 2.04], [9.583, 9.923, 4.012], [11.338, 1.462, 10.186], [4.204, 3.694, 10.873], [9.302, 5.391, 0.841], [5.696, 5.937, 6.758], [1.336, 8.164, 8.65], [5.956, 1.76, 9.931], [8.558, 0.203, 9.787]], "O": [[0.279, 8.418, 5.0], [1.412, 9.611, 9.609], [7.446, 1.26, 10.675], [1.424, 0.831, 2.529], [3.192, 11.374, 0.889], [3.772, 4.516, 8.778], [6.761, 9.945, 5.654], [2.34, 6.98, 9.482], [6.22, 9.205, 8.491], [8.492, 2.731, 5.617], [4.726, 8.056, 10.314], [4.123, 5.269, 6.149], [10.626, 2.688, 3.809], [7.923, 10.217, 10.148], [11.05, 2.973, 10.916], [11.532, 1.722, 8.454], [4.548, 7.283, 7.68], [2.427, 3.686, 11.022], [10.515, 3.855, 7.354], [10.864, 5.629, 0.214], [6.546, 1.066, 5.091], [5.78, 0.741, 8.514], [8.243, 3.227, 8.461], [4.785, 2.657, 6.707], [1.936, 10.323, 4.295], [8.17, 4.934, 11.146], [9.233, 4.11, 2.026], [1.085, 11.086, 6.758], [7.105, 3.583, 3.552], [9.103, 5.782, 8.73], [9.296, 5.429, 4.531], [7.141, 7.74, 11.323], [1.199, 9.886, 0.766], [6.322, 8.369, 2.453], [0.604, 3.318, 1.563], [4.791, 3.198, 4.053], [8.841, 6.895, 1.631], [1.985, 3.313, 6.846], [9.358, 8.201, 4.063], [10.837, 1.284, 6.151], [0.126, 6.111, 3.367], [4.532, 5.442, 10.971], [6.235, 5.766, 8.563], [4.843, 3.368, 1.042], [6.667, 4.544, 6.155], [1.305, 0.774, 10.634], [3.858, 10.794, 9.843], [0.464, 4.948, 9.483], [1.989, 8.336, 7.033], [4.19, 8.657, 5.322], [2.376, 7.221, 3.99], [4.277, 10.42, 7.039], [4.308, 1.92, 10.501], [5.66, 10.105, 0.381], [11.147, 6.172, 6.344], [10.128, 0.287, 10.57], [1.295, 1.419, 5.007], [3.547, 9.332, 2.363], [8.85, 0.731, 8.14], [1.741, 5.663, 1.12], [6.512, 7.314, 6.088], [6.088, 3.529, 9.985], [11.335, 7.476, 8.619], [5.498, 11.006, 3.159], [6.484, 5.645, 1.811], [11.101, 10.603, 3.341], [3.968, 5.449, 2.814], [10.024, 10.518, 5.63], [1.886, 3.968, 3.798], [8.237, 10.864, 3.418], [2.828, 1.067, 7.98]], "Ta": [[9.01, 3.788, 3.866], [5.371, 4.287, 2.517], [1.279, 1.546, 7.027], [7.609, 4.692, 9.37], [0.142, 11.26, 5.17], [4.141, 6.515, 9.424], [2.036, 5.669, 2.926], [10.725, 6.962, 4.686], [2.083, 10.621, 2.223], [0.737, 4.393, 11.383], [6.323, 9.169, 10.431], [9.519, 2.282, 7.163], [2.336, 8.636, 5.209], [0.822, 2.517, 3.189], [2.239, 10.792, 10.859], [10.871, 5.636, 8.184], [5.568, 8.919, 6.711], [6.112, 2.892, 5.347]]}}, "structure_relaxed_by_dft": {"cubic_cell_side_angstrom": 11.393, "positions_angstrom": {"Ge": [[6.676, 10.855, 4.18], [4.264, 11.34, 8.069], [3.523, 3.745, 7.034], [6.841, 7.142, 1.404], [4.896, 9.504, 2.118], [9.438, 9.87, 3.549], [11.209, 1.46, 10.201], [4.152, 3.61, 10.592], [9.129, 5.454, 0.894], [5.626, 5.776, 6.703], [1.38, 8.015, 8.378], [5.91, 1.678, 9.767], [8.457, 0.142, 9.757]], "O": [[0.192, 8.651, 4.989], [1.661, 9.448, 9.32], [7.352, 1.23, 10.626], [1.448, 1.03, 2.387], [3.163, 11.159, 0.944], [3.738, 4.329, 8.675], [6.83, 9.678, 5.444], [2.25, 6.679, 9.127], [6.126, 9.035, 8.31], [8.358, 2.66, 5.583], [4.36, 8.028, 10.147], [4.089, 5.071, 6.022], [10.48, 2.749, 3.864], [7.714, 10.021, 10.122], [11.016, 2.87, 11.153], [11.268, 1.788, 8.454], [4.485, 7.156, 7.474], [2.395, 3.621, 10.89], [10.381, 3.824, 7.072], [10.663, 5.663, 0.206], [6.548, 0.968, 5.027], [5.841, 0.733, 8.28], [8.332, 3.12, 8.534], [4.613, 2.428, 6.57], [1.911, 10.238, 4.213], [8.037, 4.908, 10.998], [9.101, 4.214, 2.127], [0.98, 10.765, 6.814], [6.981, 3.652, 3.644], [8.934, 5.74, 8.434], [9.145, 5.541, 4.638], [6.71, 7.615, 11.098], [1.124, 9.806, 0.581], [5.996, 8.176, 2.521], [0.861, 3.779, 1.883], [4.718, 2.976, 3.95], [8.584, 6.995, 1.515], [1.875, 3.189, 6.842], [9.256, 8.154, 3.773], [10.692, 1.129, 6.162], [11.371, 6.152, 3.137], [4.488, 5.365, 10.818], [6.106, 5.758, 8.54], [4.86, 3.213, 0.937], [6.59, 4.289, 6.379], [1.411, 0.761, 10.39], [4.153, 10.564, 9.697], [0.362, 4.8, 9.319], [2.071, 8.154, 6.768], [4.274, 8.448, 5.037], [2.172, 6.936, 3.977], [4.287, 10.235, 6.759], [4.232, 1.814, 10.25], [5.454, 9.946, 0.521], [11.21, 6.155, 6.147], [10.017, 0.252, 10.574], [1.29, 1.267, 4.991], [3.208, 9.101, 2.433], [8.742, 0.61, 8.091], [1.754, 5.864, 0.913], [6.513, 7.067, 5.94], [6.015, 3.445, 9.742], [11.148, 7.431, 8.408], [5.213, 10.81, 3.237], [6.366, 5.528, 1.835], [11.046, 10.506, 3.027], [3.756, 5.217, 2.658], [9.65, 10.476, 5.204], [1.858, 3.964, 4.131], [7.998, 10.7, 2.996], [2.781, 0.895, 7.916]], "Ta": [[8.881, 3.874, 3.965], [5.241, 4.135, 2.453], [1.199, 1.419, 7.022], [7.53, 4.644, 9.24], [0.121, 10.804, 5.176], [4.102, 6.419, 9.273], [1.836, 5.431, 2.732], [10.589, 6.994, 4.564], [1.818, 10.545, 2.175], [0.767, 4.47, 11.222], [5.992, 9.153, 10.261], [9.397, 2.195, 7.132], [2.434, 8.468, 4.963], [0.893, 2.538, 3.424], [2.368, 10.614, 10.654], [10.72, 5.562, 7.942], [5.589, 8.709, 6.51], [6.027, 2.75, 5.303]]}}, "run_times": ["melt and quench on the learned potential PET-MAD-S 1.6 (with VASP's single points, to correct its pressure), 6 runs (102 atoms): 7,364 to 14,751 s each on 4 vCPUs (AMD EPYC, Intel Xeon).", "r²SCAN+rVV10 relaxation in VASP, 6 runs (102 atoms): 1,117 to 2,859 s each on 16 vCPUs (AMD EPYC, Intel Xeon).", "r²SCAN response to a field in VASP, 4 runs (102 atoms): 2,128 to 3,146 s each on 16 vCPUs (AMD EPYC, Intel Xeon).", "r²SCAN+rVV10 force constants in VASP, 4 runs (102 atoms): 1,344 to 2,083 s each on 16 vCPUs (AMD EPYC).", "r²SCAN+rVV10 elastic constants in VASP, 6 runs (102 atoms): 1,736 to 2,415 s each on 16 vCPUs (AMD EPYC, Intel Xeon).", "HSE06 levels in VASP, 4 runs (102 atoms): 250 to 414 s each on 16 vCPUs (AMD EPYC, Intel Xeon).", "r²SCAN optical spectrum in VASP, 4 runs (102 atoms): 761 to 1,845 s each on 16 vCPUs (AMD EPYC, Intel Xeon).", "r²SCAN response to a field in VASP (again, by damped steps, as the Born charges had missed their sum rule) (102 atoms): 4,912 s on 16 vCPUs (AMD EPYC)."]}